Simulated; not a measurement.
{"formula": "SrVI4", "space_group": "C2/m", "property": "relaxed structure and formation energy", "method": {"name": "r²SCAN+U+rVV10 (U = 1 eV on V)", "program": "our DFT code", "known_error": "On oxides and halides with a U in our tests, it missed measured formation enthalpies by 0.03 eV per atom and volumes by 2% on average. Its competing phases and elements may have used any of our builds. Put on one zero, their energies agreed within 0.13 meV per atom in nine of ten, but about one magnetic run in fifty ended in another state."}, "notes": ["A learned potential took the relaxation's first steps, and DFT finished it. No distortion of lower symmetry was looked for, except any that an order of spins or orbitals brings, so the crystal may be unstable against one.", "The values with spin–orbit coupling rest on a further run, with no atom moved and the spins started along c. All the others leave it out. In our tests on six compounds, our DFT code and VASP differed by 0.01 eV per atom on average in the coupling's effect on the formation energy.", "The hull is built from a list of measured and predicted phases of these elements, in the same method. Most of those were relaxed by a learned potential and then loosely by DFT, which in a few left the potential's cell as it was.", "The energies of the metals with a U, and of O₂, F₂ and Cl₂, each have a shift that is fitted to measured formation enthalpies.", "A label such as I1 counts that element's sites, in the structure's order.", "Our list of phases has no other structure of this formula, so none was compared.", "In our tests on five chlorides and bromides, the gap in r²SCAN with a U was up to 1.5 eV too narrow.", "r²SCAN+U+rVV10 can choose the wrong magnetic order, or give one to a crystal that really has none."], "caution": "Some of these results are doubtful; see the notes after them.", "structure": {"cell": {"a": 13.917, "b": 4.347, "c": 7.785, "beta": 101.69}, "sites": [["Sr", "2a", 0, 0, 0], ["V", "2d", 0, 0.5, 0.5], ["I", "4i", 0.1197, 0, 0.4043], ["I", "4i", 0.3691, 0, 0.158]], "relaxed_in": "r²SCAN+U+rVV10 (U = 1 eV on V)", "before_relaxation": {"source": "a calculated one from the Alexandria database", "space_group": "C2/m", "cell": {"a": 16.441, "b": 4.389, "c": 7.822, "beta": 110.44}, "sites": [["Sr", "2a", 0, 0, 0], ["V", "2d", 0, 0.5, 0.5], ["I", "4i", 0.1044, 0, 0.4424], ["I", "4i", 0.3851, 0, 0.1241]]}}, "values": {"formation_energy_eV_per_atom": -1.31, "energy_above_hull_meV_per_atom": 49, "band_gap_eV": 2.79, "gap_is_direct": false, "least_direct_gap_eV": 2.84, "density_g_per_cm3": 4.65, "volume_Å3_per_atom": 38.43, "magnetic_order": "ferromagnetic", "kind_of_order_is_decided_in_this_method": false, "net_moment_μB_per_formula_unit": 3.0, "formation_energy_with_spin_orbit_eV_per_atom": -1.291, "band_gap_with_spin_orbit_eV": 2.77, "dimensions_of_bonding": 2, "is_polar": false, "nearest_neighbours_Å": {"V–I": 2.91, "Sr–I": 3.23}, "neighbours": {"Sr": "6 I (4 at 3.23 and 2 at 3.25 Å) [SrI₆ octahedron, angles 81 to 99°]", "V": "6 I (2 at 2.91 and 4 at 2.93 Å) [VI₆ octahedron, angles 84 to 96°]", "I1": "2 V at 2.93 Å (96° apart) and 1 Sr at 3.25 Å", "I2": "1 V at 2.91 Å and 2 Sr at 3.23 Å"}, "lowest_mixture_of_other_formulas": [{"formula": "SrI2", "space_group": "Pnma", "share_of_atoms": 0.5, "formation_energy_eV_per_atom": -1.944, "structure_is_from": "the Materials Project"}, {"formula": "VI2", "space_group": "P-3m1", "share_of_atoms": 0.5, "formation_energy_eV_per_atom": -0.774, "structure_is_from": "the Materials Project"}], "energy_above_that_mixture_meV_per_atom": 49}, "notes_on_the_results": {"notes": ["Another state ties with parallel spins, which are shown by convention.", "Through its 6 I, Sr shares edges with 2 Sr and 4 V. Through its 6 I, V shares edges with 4 Sr and 2 V.", "The strongest bonds, judged by their lengths, form layers, and the shortest contact between those is I–I at 4.23 Å.", "The formation energy is relative to fcc Sr (ferromagnetic in r²SCAN+rVV10, unlike the real metal; the moments lower that metal by about 8 meV per Sr atom), V's fitted energy and solid I₂.", "The magnetic order is undecided, since the lowest states are too close to rank with confidence.", "The gap depends on the order: in r²SCAN+U+rVV10 and on the same k-points, another state, with opposed spins and no net moment, has a gap that is 0.08 eV wider.", "Occupations of the d shells' natural orbitals, out of 1 for each spin, with U = 1 eV on V: V, majority 0.99 × 3, 0.19, 0.18 and minority 0.13 × 2, 0.03, 0.02 × 2.", "The band gap is indirect, from the zone-boundary point k = (1, 0, −0.5) to a point near k = (0.51, 0.21, 0.17). Both edges of the gap belong to the majority spin. The least direct gap within one spin lies at the zone-boundary point k = (1, 0, −0.5). Here k is in the reciprocal axes of the conventional cell."]}, "run_times": {"relaxation_and_ground_state": ["The learned potential PET-OMat, first guess at the structure, which DFT may not use (6 atoms): 7 s on 4 vCPUs (AMD EPYC).", "Our DFT code, r²SCAN+U+rVV10 single point, 10 runs: from 10 s (6 atoms, 48 k-points, light settings) to 29 s (6 atoms, 128 k-points, spin-polarised, light settings) on 4 vCPUs (Intel Xeon), summing to 3.5 min.", "Our DFT code, r²SCAN+U+rVV10 single point, 12 runs (spin-polarised, light settings): from 5 s (6 atoms, 120 k-points) to 36 s (24 atoms, 32 k-points) on 16 vCPUs, summing to 2.9 min.", "Our DFT code, r²SCAN+U+rVV10 relaxation, 5 runs (spin-polarised): from 10 s (6 atoms, 48 k-points, 2 steps) to 26 s (12 atoms, 96 k-points, 2 steps) on 16 vCPUs (Intel Xeon), summing to 99 s.", "Our DFT code, r²SCAN+U+rVV10 single point with band energies, 3 runs (6 atoms, 192 k-points, spin-polarised): from 17 s (bands at 26 k-points) to 22 s (bands at 98 k-points) on 16 vCPUs (Intel Xeon), summing to 58 s.", "Our DFT code, r²SCAN+U+rVV10 single point with band energies (6 atoms, 30 k-points, bands at 17 k-points, spin-polarised): 20 s on 4 vCPUs (Intel Xeon).", "Our DFT code, r²SCAN+U+rVV10+SOC single point with band energies (6 atoms, 30 k-points, bands at 17 k-points): 10 s on 16 vCPUs (Intel Xeon).", "Together these used 1.8 vCPU-hours."]}}